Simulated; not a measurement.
{"title": "H₂O breaking the Si–Ge dimer bond of (*GeH)(*Si)₂Si(OH), with a second H₂O as the proton's relay, on Si₀.₅Ge₀.₅(100), with OH on each dimer's Si and H on its Ge, on alternate sides of the row, at site 6", "sort": "cleavage of a dimer bond", "process": "chemical etching, by neutral molecules or atoms in a vacuum, with no ions, light or solvent", "equation": "(*GeH)(*Si)₂Si(OH) + H₂O(g) + H₂O(g) → (*Si)₂Si(OH)₂ + *GeH₂ + H₂O(g)", "notation": "A star marks an atom that is bound to the rest of the solid, a dot a dangling bond, and (g) one molecule or atom in the gas.", "surface": "Si₀.₅Ge₀.₅(100), with OH on each dimer's Si and H on its Ge, on alternate sides of the row.", "molecules": ["H₂O, water"], "series": [{"series": "A molecule breaks one of a surface atom's bonds (the proton's relay: H₂O; the surface: Si₀.₅Ge₀.₅(100), with OH on each dimer's Si and H on its Ge, on alternate sides of the row; the site: 6; the bond: to *GeH (a dimer bond); the atom's end groups: (OH); the atom's bonds to the solid: 3)", "what_changes": "the etchant", "here": "H₂O"}, {"series": "A molecule breaks one of a surface atom's bonds (the etchant: H₂O; the surface: Si₀.₅Ge₀.₅(100), with OH on each dimer's Si and H on its Ge, on alternate sides of the row; the site: 6; the bond: to *GeH (a dimer bond); the atom's end groups: (OH); the atom's bonds to the solid: 3)", "what_changes": "the proton's relay", "here": "H₂O"}, {"series": "A molecule breaks one of a surface atom's bonds (the etchant: H₂O; the proton's relay: H₂O; the surface: Si₀.₅Ge₀.₅(100), with OH on each dimer's Si and H on its Ge, on alternate sides of the row; the site: 6; the atom's end groups: (OH); the atom's bonds to the solid: 3; the kind of bond: one to the solid)", "what_changes": "the bond", "here": "to *GeH (a dimer bond)"}, {"series": "A molecule breaks one of a surface atom's bonds (the etchant: H₂O; the proton's relay: H₂O; the atom's end groups: (OH); the atom's bonds to the solid: 3; the kind of bond: one to the solid)", "what_changes": "the surface and its site, and where an atom has unlike bonds the one that breaks", "here": "Si₀.₅Ge₀.₅(100), with OH on each dimer's Si and H on its Ge, on alternate sides of the row; site 6; (*GeH)(*Si)₂Si(OH); bond to *GeH (a dimer bond)"}], "method": {"slab": "The slab was cut from the bulk crystal, with 7 atomic layers and an H-capped back. The lowest 2 layers and their H are held. The best arrangements from annealing with the learned potential PET-MAD-S were at most 0.01 eV lower in DFT. For this record DFT relaxed all but the 32 held atoms of the slab's 84 (Ge₂₈Si₂₈H₂₄O₄), in a periodic cell of 11.07 by 11.07 Å at 90° (1.22 nm²) that is 27.5 Å high. The cell's sides and the held atoms' places were set beforehand, with our DFT code, another plane-wave PAW code.", "dft": "Plane-wave PAW DFT in VASP 6.6.1, with a cutoff of 500 eV, a 2×2 mesh of k-points shifted from Γ by 0.5 and 0.5 of a step, Gaussian smearing of 0.01 eV and a dipole correction. Each gas is one molecule in a box, at the same cutoff. The PAW datasets are VASP's Ge_GW, Ge_d, H_GW, O_GW_new and Si, whose projectors are applied in real space on slabs. Of an element's two, the one with the d shell as valence is for its atoms in the bonds that the search named, those that leave, those bound to N, O or F before the step, and a gas's. Structures were converged on r²SCAN+rVV10's own forces, to 0.03 eV/Å unless a doubt says otherwise, by our optimiser, in which a learned potential only chooses the next point. Each energy is then a single point from a fresh start, with its total moment held at a whole number. Where a closed shell on a slab had orbitals that polarise easily, or a narrow gap, a start with opposed moments was tried too, and a triplet if that won, if the gap was narrow or, in r²SCAN+rVV10, if one atom had filled and empty levels close together. A molecule with a small gap was tried at other total moments. Other methods began from r²SCAN+rVV10's moments, and on a slab kept an open shell's total. The lowest state is given, and that search can miss a lower one. The values in HSE06-D3(BJ), rev-vdW-DF2 and RPBE are such single points on r²SCAN+rVV10's structures, and not those methods' own minima or saddles. RPBE has no dispersion term, so can put a state that dispersion binds, as it does a large adsorbed molecule, far too high. Short launches in RPBE start each run, seed its spins, and print the charges of r²SCAN+rVV10's orbitals, which they then hold still. Their energies and forces, of which VASP can warn, aren't used. HSE06's exact exchange is on VASP's coarser grid (PRECFOCK = Fast), which by an estimate puts about 1% of such cases off by 0.02 to 0.05 eV, or over 10% of a small value.", "search": "Paths were searched with the potential PET-MAD (PET-MAD-S 1.6, learned from r²SCAN without spin), with D3(BJ) added. From 1 choice of reacting atoms it relaxed 179 poses with the bonds half made, tried to climb from 27 of them to saddles, and drove the bonds from 16 other starts, and found 7 paths, repeats included. 4 of the lowest paths were then tried in DFT. The record gives one that runs downhill from the gas if there is one, and otherwise the lowest, preferring those without side reactions. Each saddle has a negative curvature in DFT, and was followed down on both sides. A lower path, or another reaction altogether, may exist. Any barrier between the gas and the path's start wasn't searched for in DFT. Beside those counts, a second search from 40 new starts, with another learned potential, offered DFT two further paths. The lowest product was also sought by a second search, from new starts. Adsorbed forms were then sought again, by 236 relaxations on PET-MAD, this time also keeping those in which a proton passes to a base. DFT relaxed none of the new forms. DFT also relaxed an adsorbed form that an earlier search had met on this surface, for this step or another. That gave the adsorbed complex.", "clusters": "A value “on a cluster” is the slab's in HSE06-D3(BJ), plus the named method's less HSE06-D3(BJ)'s on H18Ge3O3Si6, which is cut from each structure around the reacting atoms, with H on its 12 cut bonds. A gas is its own cluster. Those runs are PySCF's, all-electron and scalar-relativistic (X2C), with density fitting and no counterpoise correction. The functionals are in x2c-TZVPPall with added diffuse functions, and the VV10 and rVV10 terms are evaluated on densities that were converged without them. Whatever the cluster leaves out, such as most of a molecule's binding by dispersion, stays the hybrid's. As a test of the cut, the change from r²SCAN+rVV10 to HSE06-D3(BJ) in the barrier differs by 0.03 eV between cluster and slab, or 3% of that value. In six steps of deposition, ωB97M-V's values on a cluster lay a mean 0.07 eV (6%) from its values on the whole slab in our DFT code, mostly binding more, and 0.19 eV (25%) for one adsorption.", "zero_point_terms": "They are harmonic, from the vibrations of 15 atoms at and around the reacting bonds, with all the others held. DFT's are from central differences of 0.03 Å, which soften the turning of an X–H, so that a free H₂'s or HF's reads up to about 200i cm⁻¹. "}, "known_errors": ["Where 17 saddles from the same search were set against experiments, mostly for small molecules on silicon and metals, r²SCAN+rVV10's energy from the gas was off by 0.38 eV on average (70% of their mean size), and too low in 16. Against seven measured activation energies of eliminations from silanes, halodisilanes and germanes in the gas, r²SCAN+rVV10 with zero-point terms was off by 0.18 eV on average (8%), and missed our mark on the changes between like reactions (0.28 eV off, or about 100% of their mean size). On those molecules ωB97M-V (7%) and CCSD(T) (5%) met our marks. The highest step of one atom's removal didn't predict the measured activation energies of eight whole etches of Si and SiO₂, and missed our mark. Three of those, all by halogens or their atoms, had a stage for which no path to a stable product was found, and the other five were off by 0.8 eV on average (about 80%). These checks, and any counts of repeated searches, are from calculations in our DFT code, another code. The quickest 26 of 28 steps that were searched afresh in both codes had the same sort of outcome, though in one a search found only a part of the path. Their r²SCAN+rVV10 barriers and other energies differed by a mean 0.018 eV (under 2%), and by at most 0.05 eV but for two reaction energies (0.13 and 0.28 eV), whose searches probably found different products. The other 2 weren't compared.", "In a random 44 steps with a whole barrier, a harder search from another seed moved that by a mean 0.04 eV (3%), and lowered no highest saddle by over 0.05 eV, but in two it found only a barrier 0.3 or 0.5 eV (5 or 48%) higher. Of eight with a partial or stray path, it lowered one by 1.05 eV (75% of those barriers' mean). Of 11 with no barrier, it gave a saddle in one. ", "Energies are electronic ones, extrapolated to no smearing, with no zero-point, thermal or entropy terms and no spin–orbit coupling. They hold for this slab and coverage, and the slab's size wasn't varied for this case.", "A lower adsorbed form may still lie nearby. "], "doubts": ["The alloy is one random arrangement, with each layer half Ge and every dimer Si–Ge, whereas Ge gathers at a real face."], "reacting_bonds": {"mechanism_searched": "The reacting Si atom gains OH, and the Ge atom from which it parts gains H. The proton goes by way of a second H₂O, which takes it and gives up one of its own.", "site_and_mechanism": "by a relay", "bonds_to_form": ["Si55–O85", "O88–H86", "Ge54–H89"], "bonds_to_break": ["O85–H86", "O88–H89", "Si55–Ge54"]}, "outcome": "One saddle was found on the path.", "values": [{"quantity": "barrier", "definition": "The energy of the saddle less that of the adsorbed complex. The path itself starts 0.15 eV above the latter, and no barrier between those two was calculated.", "eV": {"r²SCAN+rVV10": 1.12, "HSE06-D3(BJ)": 1.21, "rev-vdW-DF2": 1.08, "RPBE": 1.41, "ωB97M-V on a cluster": 1.18}, "agreement": "The slab's 3 methods with dispersion span 0.13 eV, or 12% of r²SCAN+rVV10's value.", "zero_point_term_to_add_eV": {"r²SCAN+rVV10": -0.06}}, {"quantity": "saddle's energy from the gas", "definition": "The energy of the saddle less that of the reactants apart. It's negative where the saddle lies below the gas's level.", "eV": {"r²SCAN+rVV10": -0.23, "HSE06-D3(BJ)": -0.05, "rev-vdW-DF2": -0.2, "RPBE": 0.85, "ωB97M-V on a cluster": -0.06}, "agreement": "The slab's 3 methods with dispersion agree on the sign, and span 0.18 eV, or 78% of r²SCAN+rVV10's value. RPBE, without dispersion, has the opposite sign to r²SCAN+rVV10.", "zero_point_term_to_add_eV": {"r²SCAN+rVV10": 0.13}}, {"quantity": "reverse barrier", "definition": "The energy of the saddle less that of the path's end.", "eV": {"r²SCAN+rVV10": 1.21, "HSE06-D3(BJ)": 1.21, "rev-vdW-DF2": 1.05, "RPBE": 1.24, "ωB97M-V on a cluster": 1.36}, "agreement": "The slab's 3 methods with dispersion span 0.16 eV, or 13% of r²SCAN+rVV10's value.", "zero_point_term_to_add_eV": {"r²SCAN+rVV10": 0.05}}, {"quantity": "adsorption energy", "definition": "The energy of the adsorbed complex less that of the reactants apart. It's negative where the gas binds, before it reacts. Only places near the reacting sites were searched.", "eV": {"r²SCAN+rVV10": -1.35, "HSE06-D3(BJ)": -1.26, "rev-vdW-DF2": -1.28, "RPBE": -0.56, "ωB97M-V on a cluster": -1.24}, "agreement": "The slab's 3 methods with dispersion agree on the sign, and span 0.09 eV, or 7% of r²SCAN+rVV10's value. RPBE, without dispersion, has the same sign as r²SCAN+rVV10.", "zero_point_term_to_add_eV": {"r²SCAN+rVV10": 0.19}}, {"quantity": "reaction energy", "definition": "The energy of the products apart less that of the reactants apart. It's negative where the step releases energy. The surface after was relaxed from this path's end, and may not be in its lowest form.", "eV": {"r²SCAN+rVV10": -1.08, "HSE06-D3(BJ)": -0.93, "rev-vdW-DF2": -0.93, "RPBE": -0.36, "ωB97M-V on a cluster": -1.1}, "agreement": "The slab's 3 methods with dispersion agree on the sign, and span 0.15 eV, or 14% of r²SCAN+rVV10's value. RPBE, without dispersion, has the same sign as r²SCAN+rVV10.", "zero_point_term_to_add_eV": {"r²SCAN+rVV10": 0.0}}, {"quantity": "reaction energy before anything leaves", "definition": "The energy of the path's end less that of the reactants apart.", "eV": {"r²SCAN+rVV10": -1.45, "HSE06-D3(BJ)": -1.26, "rev-vdW-DF2": -1.25, "RPBE": -0.39, "ωB97M-V on a cluster": -1.42}, "agreement": "The slab's 3 methods with dispersion agree on the sign, and span 0.20 eV, or 14% of r²SCAN+rVV10's value. RPBE, without dispersion, has the same sign as r²SCAN+rVV10.", "zero_point_term_to_add_eV": {"r²SCAN+rVV10": 0.09}}, {"quantity": "desorption energy of what leaves", "definition": "The energy of the products apart less that of the path's end. It includes the surface's relaxation afterwards, and no barrier to it was searched for.", "eV": {"r²SCAN+rVV10": 0.36, "HSE06-D3(BJ)": 0.33, "rev-vdW-DF2": 0.32, "RPBE": 0.03, "ωB97M-V on a cluster": 0.31}, "agreement": "The slab's 3 methods with dispersion agree on the sign, and span 0.04 eV, or 11% of r²SCAN+rVV10's value.", "zero_point_term_to_add_eV": {"r²SCAN+rVV10": -0.08}}], "rate_constants": {"about": "log₁₀ of rates in s⁻¹ over one saddle at one site, by harmonic transition-state theory. Each takes its method's energies, and r²SCAN+rVV10's quantum vibrations of the atoms that the zero-point terms cover, with those under 50 cm⁻¹ raised to that. The spread is that of the methods with dispersion. It isn't the whole error, since tunnelling, other paths, anharmonic motion and the other atoms' entropy are left out. None is given where a barrier is too low for the theory, or from a molecule that the method binds by under 3kT. They haven't been checked against measurements, and aren't rates of growth or etching.", "tables": [{"of": "From the adsorbed complex over the saddle. The molecule can desorb instead, so this doesn't rank gases by how readily they react.", "rates": [{"celsius": 25, "log10_per_second": {"r²SCAN+rVV10": -6.5, "HSE06-D3(BJ)": -8.0, "rev-vdW-DF2": -5.8, "RPBE": -11.4, "ωB97M-V on a cluster": -7.6}, "spread_in_decades": 2.2}, {"celsius": 250, "log10_per_second": {"r²SCAN+rVV10": 1.0, "HSE06-D3(BJ)": 0.1, "rev-vdW-DF2": 1.3, "RPBE": -1.9, "ωB97M-V on a cluster": 0.3}, "spread_in_decades": 1.2}, {"celsius": 600, "log10_per_second": {"r²SCAN+rVV10": 4.8, "HSE06-D3(BJ)": 4.3, "rev-vdW-DF2": 5.1, "RPBE": 3.2, "ωB97M-V on a cluster": 4.5}, "spread_in_decades": 0.8}]}, {"of": "Backwards from the path's end over the saddle. The molecule can desorb instead, so this doesn't rank gases by how readily they react.", "rates": [{"celsius": 25, "log10_per_second": {"r²SCAN+rVV10": -10.1, "HSE06-D3(BJ)": -10.1, "rev-vdW-DF2": -7.4, "RPBE": null, "ωB97M-V on a cluster": -12.5}, "spread_in_decades": 5.1}, {"celsius": 250, "log10_per_second": {"r²SCAN+rVV10": -1.3, "HSE06-D3(BJ)": -1.2, "rev-vdW-DF2": 0.3, "RPBE": null, "ωB97M-V on a cluster": -2.6}, "spread_in_decades": 2.9}, {"celsius": 600, "log10_per_second": {"r²SCAN+rVV10": 3.4, "HSE06-D3(BJ)": 3.4, "rev-vdW-DF2": 4.3, "RPBE": null, "ωB97M-V on a cluster": 2.5}, "spread_in_decades": 1.8}]}]}, "notes": ["A separate search over sites and conformers found no product of this equation alone that lies more than 0.05 eV below this path's."], "states": {"about": "All of these are r²SCAN+rVV10's, unless a key names another method. An atom's number is its place in the cell, and a bonded neighbour is any atom within about 1.3 times the sum of the covalent radii, which at a saddle can be a mere contact. Energies count from the surface before the step, with any arriving gas far away. An imaginary wavenumber is from DFT's curvature along a direction that the optimiser's model gave, so its size is roughly a lower limit. Stiff vibrations are the harmonic ones above 1300 cm⁻¹, of the atoms around the reacting bonds alone. A slab's gap and edges are those of the whole thin slab at its k-points, surface states and underside included, so they aren't the material's own. Those points omit Γ, so they can overstate even the slab's gap, and serve only to compare states. Where a molecule has no bound empty level, its LUMO is a state of its box. The dipole is the whole cell's, and is positive where its positive end is on top. Bader's charges are left out where their basins were doubtful, and on a slab with covalent bonds between like atoms, where their signs can mislead. Hirshfeld's are on another scale, and are usually several times smaller. ", "in_order": [{"state": "the surface before the step", "is": "a minimum", "lengths_Å": {"Si55–Ge54": 2.47}, "stiff_vibrations_per_cm": [2044, 3798], "bonded_neighbours_Å": {"Ge54": "H81 1.54, Si43 2.40, Si55 2.47, Ge46 2.45", "Si55": "O82 1.66, Si47 2.35, Si48 2.36, Ge54 2.47"}, "hirshfeld_charges_e": {"Ge54": 0.04, "Si55": 0.17}, "gap_eV": {"r²SCAN+rVV10": 1.49, "HSE06-D3(BJ)": 1.89}, "band_edges_from_the_vacuum_eV": {"r²SCAN+rVV10": {"highest_filled": -4.72, "lowest_empty": -3.23}, "HSE06-D3(BJ)": {"highest_filled": -4.98, "lowest_empty": -3.09}}, "dipole_e_Å": 0.22}, {"state": "the first arriving gas", "is": "a molecule of H₂O", "lengths_Å": {"O85–H86": 0.96}, "stiff_vibrations_per_cm": [1629, 3778, 3882], "bonded_neighbours_Å": {"O85": "H86 0.96, H87 0.96", "H86": "O85 0.96"}, "hirshfeld_charges_e": {"O85": -0.31, "H86": 0.15}, "homo_lumo_gap_eV": {"r²SCAN+rVV10": 7.19, "HSE06-D3(BJ)": 7.95}}, {"state": "the second arriving gas", "is": "a molecule of H₂O", "lengths_Å": {"O88–H89": 0.96}, "stiff_vibrations_per_cm": [1629, 3778, 3882], "bonded_neighbours_Å": {"O88": "H89 0.96, H90 0.96", "H89": "O88 0.96"}, "hirshfeld_charges_e": {"O88": -0.31, "H89": 0.15}, "homo_lumo_gap_eV": {"r²SCAN+rVV10": 7.19, "HSE06-D3(BJ)": 7.95}}, {"state": "the adsorbed complex", "is": "a minimum off the path, the lowest that was found with the gas whole, which may lie at another site", "energy_eV": -1.35, "lengths_Å": {"O88–H86": 3.83, "O85–H86": 0.96, "O88–H89": 0.97, "O88–H80": 1.73, "O85–H83": 1.81}, "stiff_vibrations_per_cm": [1641, 1657, 2056, 3431, 3502, 3629, 3734, 3826], "bonded_neighbours_Å": {"H80": "O79 0.99", "H83": "O82 0.98", "O85": "H86 0.96, H87 0.98", "H86": "O85 0.96", "O88": "H89 0.97, H90 0.97", "H89": "O88 0.97"}, "hirshfeld_charges_e": {"H80": 0.12, "H83": 0.11, "O85": -0.25, "H86": 0.17, "O88": -0.25, "H89": 0.13}, "gap_eV": {"r²SCAN+rVV10": 1.47, "HSE06-D3(BJ)": 1.88}, "dipole_e_Å": 0.21}, {"state": "the path's start", "is": "a minimum", "energy_eV": -1.2, "lengths_Å": {"Si55–O85": 4.69, "O88–H86": 1.8, "Ge54–H89": 4.01, "O85–H86": 0.98, "O88–H89": 0.98, "Si55–Ge54": 2.46}}, {"state": "the saddle", "is": "a saddle", "energy_eV": -0.23, "lengths_Å": {"Si55–O85": 1.78, "O88–H86": 1.33, "Ge54–H89": 2.53, "O85–H86": 1.12, "O88–H89": 0.98, "Si55–Ge54": 3.59}, "angles_deg": {"H86–O85–Si55": 131, "Ge54–Si55–O85": 66, "O85–H86–O88": 169, "H89–O88–H86": 98, "O88–H89–Ge54": 126, "Si55–Ge54–H89": 83}, "bonded_neighbours_Å": {"Ge54": "H81 1.59, Si43 2.39, Ge46 2.46", "Si55": "O82 1.67, O85 1.78, Si47 2.34, Si48 2.38", "O85": "H87 0.97, H86 1.12, Si55 1.78", "H86": "O85 1.12", "O88": "H89 0.98, H90 0.99", "H89": "O88 0.98"}, "hirshfeld_charges_e": {"Ge54": -0.08, "Si55": 0.29, "O85": -0.17, "H86": 0.12, "O88": -0.19, "H89": 0.15}, "gap_eV": {"r²SCAN+rVV10": 1.5, "HSE06-D3(BJ)": 1.9}, "dipole_e_Å": 0.46}, {"state": "the path's end", "is": "a minimum", "energy_eV": -1.45, "lengths_Å": {"Si55–O85": 1.65, "O88–H86": 0.97, "Ge54–H89": 1.52, "O85–H86": 1.93, "O88–H89": 3.04, "Si55–Ge54": 4.31}, "stiff_vibrations_per_cm": [1647, 2014, 2139, 3671, 3735, 3757, 3763], "bonded_neighbours_Å": {"Ge54": "H89 1.52, H81 1.55, Si43 2.39, Ge46 2.43", "Si55": "O82 1.65, O85 1.65, Si47 2.35, Si48 2.36", "O85": "H87 0.97, Si55 1.65", "H86": "O88 0.97", "O88": "H90 0.97, H86 0.97", "H89": "Ge54 1.52"}, "hirshfeld_charges_e": {"Ge54": 0.11, "Si55": 0.29, "O85": -0.25, "H86": 0.1, "O88": -0.33, "H89": -0.05}, "gap_eV": {"r²SCAN+rVV10": 1.56, "HSE06-D3(BJ)": 1.97}, "dipole_e_Å": -0.23}, {"state": "the surface after the step", "is": "a minimum", "lengths_Å": {"Si55–O85": 1.65, "Ge54–H89": 1.53, "Si55–Ge54": 4.28}, "stiff_vibrations_per_cm": [2010, 2130, 3748, 3790], "bonded_neighbours_Å": {"Ge54": "H89 1.53, H81 1.55, Si43 2.39, Ge46 2.43", "Si55": "O85 1.65, O82 1.65, Si47 2.35, Si48 2.36", "O85": "H87 0.96, Si55 1.65", "H89": "Ge54 1.53"}, "hirshfeld_charges_e": {"Ge54": 0.11, "Si55": 0.29, "O85": -0.28, "H89": -0.06}, "gap_eV": {"r²SCAN+rVV10": 1.56, "HSE06-D3(BJ)": 1.97}, "band_edges_from_the_vacuum_eV": {"r²SCAN+rVV10": {"highest_filled": -4.82, "lowest_empty": -3.26}, "HSE06-D3(BJ)": {"highest_filled": -5.09, "lowest_empty": -3.12}}, "dipole_e_Å": 0.15}, {"state": "the leaving gas", "is": "a molecule of H₂O", "lengths_Å": {"O88–H86": 0.96}, "stiff_vibrations_per_cm": [1630, 3780, 3883], "bonded_neighbours_Å": {"H86": "O88 0.96", "O88": "H86 0.96, H90 0.96"}, "hirshfeld_charges_e": {"H86": 0.15, "O88": -0.31}, "homo_lumo_gap_eV": {"r²SCAN+rVV10": 7.19, "HSE06-D3(BJ)": 7.95}}]}, "structures": {"about": "Positions in Å of the reacting groups and the atoms that hold them, with the vacuum along +z. The minima and saddles are r²SCAN+rVV10's. The slab is periodic in its plane, so two bonded atoms may be printed a cell apart.", "the path's start": "Si43 4.09 9.77 13.83; Ge46 1.29 6.96 13.99; Si47 -1.30 9.61 13.94; Si48 1.44 12.35 13.82; Ge54 2.27 8.89 15.12; Si55 0.50 10.60 15.09; H81 2.71 8.62 16.57; O82 0.04 11.00 16.64; O85 0.93 7.20 18.29; H86 1.77 6.88 17.91; H87 0.87 8.13 18.05; O88 2.81 5.78 16.92; H89 3.77 5.64 16.94; H90 2.40 4.91 16.90", "the saddle": "Si43 4.11 9.69 13.85; Ge46 1.40 7.04 13.98; Si47 -1.35 9.61 13.89; Si48 1.46 12.33 13.89; Ge54 2.55 8.71 15.37; Si55 -0.11 11.11 15.19; H81 3.51 7.71 16.15; O82 -1.10 12.26 15.88; O85 0.17 10.46 16.82; H86 0.30 9.41 17.18; H87 -0.36 10.99 17.44; O88 0.56 8.28 17.83; H89 1.51 8.21 17.61; H90 0.19 7.44 17.46", "the path's end": "Si43 4.12 9.74 13.85; Ge46 1.31 6.94 13.97; Si47 -1.34 9.64 13.96; Si48 1.42 12.41 13.82; Ge54 3.04 8.10 15.22; Si55 -0.01 11.14 15.20; H81 4.13 7.00 15.33; O82 -0.89 12.12 16.19; O85 0.90 10.23 16.25; H86 0.30 8.77 17.35; H87 1.37 10.72 16.94; O88 0.04 8.16 18.06; H89 2.72 8.47 16.67; H90 0.20 7.28 17.71"}, "run_times": ["search for the step's paths with the learned potential PET-MAD and D3(BJ) (90 atoms): 3,757 s on 16 vCPUs (Intel Xeon).", "starts for a second search with the learned potential PET-MAD and D3(BJ) (90 atoms): 420 s on 8 vCPUs (AMD EPYC).", "searches for saddles and their ends with a learned potential, and not DFT (90 atoms): 61 s on one shared H100.", "single points on a second search's paths with the learned potential PET-MAD and D3(BJ) (90 atoms): 147 s on 4 vCPUs (AMD EPYC).", "search for the lowest product with the learned potential PET-MAD and D3(BJ), 2 runs (87 to 90 atoms): 318 to 568 s each on 16 vCPUs (AMD EPYC, Intel Xeon).", "first guesses at the step's saddles with the learned potential PET-MAD and D3(BJ) (87 atoms): 249 s on 16 vCPUs (AMD EPYC).", "relaxations with a learned potential, and not DFT (87 atoms): 13 s on one shared H100.", "checks of the proposed structures with the learned potential PET-MAD and D3(BJ) (87 atoms): 25 s on 8 vCPUs (AMD EPYC).", "search for adsorbed complexes with the learned potential PET-MAD and D3(BJ), 2 runs (90 atoms): 705 to 753 s each on 16 vCPUs (AMD EPYC).", "single points of a molecule or a capped cluster in HSE06-D3(BJ), ωB97M-V, r²SCAN+rVV10, in a triple-zeta basis, in PySCF, 5 runs (24 to 30 atoms): 304 to 554 s each on 16 vCPUs (AMD EPYC, Intel Xeon).", "single points of a molecule or a capped cluster in HSE06-D3(BJ), ωB97M-V, r²SCAN+rVV10, in a triple-zeta basis, in PySCF, 2 runs (3 atoms): 7 to 12 s each on 8 vCPUs (AMD EPYC)."]}